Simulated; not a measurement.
{"formula": "AgCu2SnF8", "space_group": "C2/m", "property": "magnetic ground state among collinear orders", "method": {"name": "r²SCAN+U (U = 3 eV on Cu)", "program": "dft", "known_error": "It can choose the wrong order, or give one to a crystal that really has none, and on three antiferromagnets of divalent Cu in our tests, r²SCAN with a U made the strongest coupling 1.3 to 1.9 times the measured one. Its competing phases and elements may have used one too. Put on one zero, their energies agreed within 0.13 meV per atom in nine of ten, but about one magnetic run in fifty ended in another state."}, "notes": ["The moments are spins alone, and a site's is that within a sphere whose radius is about 0.4 of its atom's shortest bond.", "A label such as F2 counts that element's sites, in the structure's order.", "The values with spin–orbit coupling rest on a further run, with no atom moved and the spins started along c. All the others leave it out."], "caution": "Some of these results are doubtful; see the notes after them.", "structure": {"cell": {"a": 7.09, "b": 6.799, "c": 7.127, "beta": 100.35}, "sites": [["Ag", "2a", 0, 0, 0], ["Cu", "4i", 0.4762, 0, 0.7761], ["Sn", "2c", 0, 0, 0.5], ["F", "4i", 0.2846, 0, 0.5319], ["F", "4i", 0.3199, 0, 0.0042], ["F", "8j", 0.0189, 0.2023, 0.7016]], "relaxed_in": "r²SCAN+U (U = 3 eV on Cu)", "starting_structure": "a calculated one from the Alexandria database"}, "values": {"magnetic_order": "ferromagnetic", "kind_of_order_is_decided_in_this_method": true, "net_moment_μB_per_formula_unit": 1.0, "magnetisation_T": 0.069, "site_moments_μB": {"Cu": 0.42, "F2": 0.04}, "spin_polarisation_at_fermi_level_percent": -100, "whole_band_gap_of_the_insulating_spin_eV": 1.65, "with_spin_orbit": {"sizes_of_spin_moments_μB": {"Cu": 0.42}, "net_spin_moment_μB_per_formula_unit": 0.99}, "without_it_on_the_same_k_points": {"sizes_of_spin_moments_μB": {"Cu": 0.42}, "net_spin_moment_μB_per_formula_unit": 1.0}, "list_of_orders": [{"order": "parallel spins", "energy_meV_per_magnetic_atom": 0}, {"order": "spins opposed in none of the Cu–Cu pairs at 3.15 Å, all at 4.01 Å and all at 4.91 Å", "energy_meV_per_magnetic_atom": 4.8}, {"order": "spins opposed in none of the Cu–Cu pairs at 3.15 Å, all at 4.01 Å and none at 4.91 Å", "energy_meV_per_magnetic_atom": 5.4}, {"order": "spins opposed in none of the Cu–Cu pairs at 3.15 Å, none at 4.01 Å and all at 4.91 Å", "energy_meV_per_magnetic_atom": 10.5}, {"order": "spins opposed in all of the Cu–Cu pairs at 3.15 Å, none at 4.01 Å and none at 4.91 Å", "energy_meV_per_magnetic_atom": 12.6}]}, "ground_state": {"method": "r²SCAN+U", "program": "dft", "energy_above_hull_meV_per_atom": 106}, "notes_on_the_results": {"notes": ["By their coarse meshes of k-points, the list's energies can be several meV off.", "The polarisation is averaged over about 0.1 eV, and is negative since it favours the minority spin.", "This is the lowest state found from 14 collinear starts. The list's distances and energies, per Cu, are from rougher runs with fewer k-points, on the structure relaxed from parallel spins. With the full k-points, and relaxed only where that promised a gain, the best other state lies 4.6 meV per Cu higher. The list leaves out further states, from +13.0 up.", "The electrons with a U may settle in several states, and this is the lowest that a search found in this cell.", "The ground state's Fermi level lies about 0.3 eV above a gap of about 0.9 eV, with 1 electron between them for every 12 atoms, and about 0.2 eV below a gap of about 0.4 eV, with 1 hole between them for every 12 atoms. It is a half-metal, with its gap in the majority spin.", "The crystal comes out as a metal with its U, which suits insulators: a U favours moments, and an order of charges or orbitals that would open a gap can be missed."]}}